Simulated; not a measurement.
{"formula": "K3Na2CuF9", "space_group": "P2_1/m", "property": "band gap", "method": {"name": "HSE06, without phonons or spin–orbit coupling", "program": "dft", "known_error": "In our tests HSE06 left no gap in two magnets that are measured to have one of about 1 eV or more."}, "notes": ["The calculation keeps the crystal's symmetry, so it could miss a gap that needs orbitals or charges to order, or atoms to pair.", "The remaining notes are on the crystal's structure and ground state.", "Without a U, r²SCAN can turn an insulating oxide or halide with moments into a metal.", "r²SCAN can give a metal moments that are too large, or that the real one lacks, and can choose the wrong order."], "caution": "The crystal's structure or ground state is in some doubt; see the notes after the results.", "structure": {"cell": {"a": 7.467, "b": 5.783, "c": 19.933, "beta": 90.97}, "sites": [["K", "2e", 0.0004, 0.25, 0.3725], ["K", "2e", 0.0001, 0.25, 0.8726], ["K", "2e", 0.3407, 0.25, 0.0413], ["K", "2e", 0.3431, 0.25, 0.5415], ["K", "2e", 0.6706, 0.25, 0.713], ["K", "2e", 0.6724, 0.25, 0.2123], ["Na", "2e", 0.181, 0.25, 0.704], ["Na", "2e", 0.1823, 0.25, 0.2042], ["Na", "2e", 0.8029, 0.25, 0.5402], ["Na", "2e", 0.8036, 0.25, 0.04], ["Cu", "2e", 0.4937, 0.25, 0.8733], ["Cu", "2e", 0.4945, 0.25, 0.3731], ["F", "2a", 0, 0, 0], ["F", "2c", 0, 0, 0.5], ["F", "2e", 0.0356, 0.25, 0.1049], ["F", "2e", 0.038, 0.25, 0.6033], ["F", "2e", 0.366, 0.25, 0.7915], ["F", "2e", 0.3676, 0.25, 0.2913], ["F", "2e", 0.6214, 0.25, 0.9557], ["F", "2e", 0.6217, 0.25, 0.4557], ["F", "4f", 0.001, 0.5006, 0.2501], ["F", "4f", 0.3391, 0.0204, 0.9064], ["F", "4f", 0.3395, 0.0201, 0.4062], ["F", "4f", 0.3505, 0.5214, 0.6594], ["F", "4f", 0.3516, 0.5214, 0.1594]], "relaxed_in": "r²SCAN", "starting_structure": "a calculated one from the Alexandria database"}, "values": {"band_gap_eV": 0.0}, "ground_state": {"method": "r²SCAN", "program": "dft", "energy_above_hull_meV_per_atom": 44, "band_gap_eV": 0.0, "magnetic_order": "ferrimagnetic"}, "notes_on_the_results": {"notes": ["It isn't counted as a half-metal in HSE06: the majority spin has a gap of 0.89 eV, but the Fermi level lies at or beyond its upper edge.", "The remaining notes are on the crystal's structure and ground state.", "The crystal's relaxation began in space group P-3m1 with 15 atoms in the primitive cell, and didn't keep that symmetry.", "Against the structure on which the magnetic orders were first compared, the lowest one's relaxation strains the crystal by up to 1.3% and shifts atoms by up to 0.52 Å.", "The ground state's Fermi level lies about 0.1 eV below a gap of about 2.0 eV, with 4 holes between them for every 60 atoms."]}, "run_times": {"this_property": ["HSE06 single point with band energies, 2 runs (60 atoms, 8 k-points, bands at 8 k-points, spin-polarised): 2.4 to 2.5 min each on 32 vCPUs (AMD EPYC).", "PBEsol+U single point, 6 runs (60 atoms, 6 k-points, spin-polarised): 48 s to 1.9 min each on 4 vCPUs, summing to 7.8 min.", "PBEsol+U search for the lowest filling of the orbitals (60 atoms, 6 k-points, spin-polarised, light settings): 2.4 min on 4 vCPUs (Intel Xeon).", "Together these used 3.3 vCPU-hours."]}}